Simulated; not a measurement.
{"formula": "TiO(SO4)", "space_group": "Pnma", "property": "orbital make-up of the electronic states", "method": {"name": "r²SCAN, with Löwdin's projections of the states", "program": "our DFT code", "known_error": "In our tests on 61 crystals, our DFT code and VASP agreed within 0.05 eV on a centre and 1 point on a share nine times in ten, but another choice of orbitals often changes a share by 10 to 60% of itself, and typically moves a centre by 0.1 eV, or by 0.3 for an early metal's d and 0.7 for a metal's p."}, "notes": ["Our DFT code projects the states on free atoms' orbitals, made orthogonal by Löwdin's method, and our own script averages over energy, so counts and shares are approximate.", "A shell's centre is the mean energy of the middle 80% of its filled states, over all its element's atoms, and its marks are the means around their 10% and 90% points. Its count includes its share of the bonds, so a formally empty shell has one too.", "What a shell has below the lowest energy that is counted, as in the 2s bands of N, O and F, is left out, so its count can be short.", "Energies are from the valence-band top, and states are counted down to −12 eV. A shell may have gaps between its marks, so its centre is a mean and needn't be a level. Weight in a distant band can pull a mark far out, and the centre too.", "The shares of the highest filled and the lowest empty state are means over any states that are degenerate with them. Those within 0.3 eV can differ, since a flatter band nearby can outweigh that state.", "The rest of the states lies in shells that aren't named, such as most elements' outer s, or in no orbital, as between the atoms. Most metals' empty p shells aren't projected on, so their neighbours' counts and shares take in part of that weight.", "The remaining notes are on the crystal's structure and ground state.", "A real form can lie above another if it is made at high pressure or temperature. DFT can also misrank two forms, as r²SCAN puts rutile above anatase, and hcp Co above bcc.", "The gap in r²SCAN is typically 20 to 30% too narrow, by our tests."], "caution": "The crystal's structure or ground state is in some doubt; see the notes after the results.", "values": {"filled_shells": {"Ti 3d": {"electrons_per_atom": 2.0, "centre_eV": -3.67, "lower_mark_eV": -7.7, "upper_mark_eV": -1.6}, "S 3p": {"electrons_per_atom": 1.2, "centre_eV": -6.78, "lower_mark_eV": -7.6, "upper_mark_eV": -3.3}, "O 2p": {"electrons_per_atom": 4.8, "centre_eV": -3.19, "lower_mark_eV": -7.5, "upper_mark_eV": -0.7}}, "shares_within_0.3_eV_of_the_valence_band_top_percent": {"O 2p": 98, "Ti 3d": 1, "the rest": 1}, "shares_within_0.3_eV_of_the_conduction_band_bottom_percent": {"Ti 3d": 92, "O 2p": 5, "S 3p": 1, "the rest": 2}, "shares_of_the_highest_filled_state_percent": {"O 2p": 99}, "shares_of_the_lowest_empty_state_percent": {"Ti 3d": 95, "S 3p": 2, "O 2p": 1, "the rest": 2}}, "structure": {"cell": {"a": 11.115, "b": 5.254, "c": 6.585}, "sites": [["Ti", "4c", 0.0563, 0.25, 0.1564], ["S", "4c", 0.3449, 0.25, 0.9768], ["O", "4a", 0, 0, 0], ["O", "4c", 0.2146, 0.25, 0.0205], ["O", "4c", 0.4081, 0.25, 0.1741], ["O", "8d", 0.1257, 0.5189, 0.3641]], "relaxed_in": "r²SCAN", "starting_structure": "a measured one from the Crystallography Open Database"}, "ground_state": {"method": "r²SCAN", "program": "our DFT code", "energy_above_hull_meV_per_atom": 6, "magnetic_order": "none"}, "notes_on_the_results": {"notes": ["The remaining notes are on the crystal's structure and ground state.", "Its volume ends 6% larger than in the measured structure from which it began, which is beyond the usual error.", "The crystal lies 6 meV per atom above another structure of this formula, one from the Materials Project in space group C2/c."]}, "run_times": {"this_property": ["Our DFT code, r²SCAN single point with density of states (28 atoms, 60 k-points, 495-point k-mesh for the density of states): 21 s on 16 vCPUs (AMD EPYC)."]}}